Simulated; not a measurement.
{"formula": "Tl4InCl5", "space_group": "I4", "property": "orbital make-up of the electronic states", "method": {"name": "r²SCAN+rVV10, with Löwdin's projections of the states", "program": "our DFT code", "known_error": "In our tests on 61 crystals, our DFT code and VASP agreed within 0.05 eV on a centre and 1 point on a share nine times in ten, but another choice of orbitals often changes a share by 10 to 60% of itself, and typically moves a centre by 0.1 eV, or by 0.3 for an early metal's d and 0.7 for a metal's p."}, "notes": ["Our DFT code projects the states on free atoms' orbitals, made orthogonal by Löwdin's method, and our own script averages over energy, so counts and shares are approximate.", "A shell's centre is the mean energy of the middle 80% of its filled states, over all its element's atoms, and its marks are the means around their 10% and 90% points. Its count includes its share of the bonds, so a formally empty shell has one too.", "Energies are from the valence-band top, and states are counted down to −17 eV. A shell may have gaps between its marks, so its centre is a mean and needn't be a level. Weight in a distant band can pull a mark far out, and the centre too.", "The shares of the highest filled and the lowest empty state are means over any states that are degenerate with them. Those within 0.3 eV can differ, since a flatter band nearby can outweigh that state.", "The rest of the states lies in shells that aren't named, such as most elements' outer s, or in no orbital, as between the atoms.", "These states are calculated without spin–orbit coupling, which would split In 5p and Tl 6p.", "The remaining notes are on the crystal's structure and ground state.", "Without spin–orbit coupling, the gap in r²SCAN+rVV10 of a halide of Tl or Pb is typically about 10% too narrow.", "With spin–orbit coupling a gap in r²SCAN+rVV10 is usually too narrow, so it needn't be nearer the real one than the gap without."], "caution": "The crystal's structure or ground state is in some doubt; see the notes after the results.", "structure": {"cell": {"a": 9.791, "c": 6.437}, "sites": [["Tl", "8c", 0.0971, 0.2876, 0], ["In", "2a", 0, 0, 0.4087], ["Cl", "2a", 0, 0, 0.817], ["Cl", "8c", 0.0881, 0.3018, 0.5034]], "relaxed_in": "r²SCAN+rVV10", "starting_structure": "a calculated one from the Alexandria database"}, "values": {"filled_shells": {"Tl 6s": {"electrons_per_atom": 1.9, "centre_eV": -3.76, "lower_mark_eV": -5.3, "upper_mark_eV": -0.9}, "Tl 6p": {"electrons_per_atom": 0.8, "centre_eV": null, "lower_mark_eV": null, "upper_mark_eV": -1.6}, "In 5s": {"electrons_per_atom": 1.7, "centre_eV": -2.21, "lower_mark_eV": -5.1, "upper_mark_eV": -0.1}, "In 5p": {"electrons_per_atom": 1.0, "centre_eV": null, "lower_mark_eV": null, "upper_mark_eV": -0.3}, "Cl 3p": {"electrons_per_atom": 5.4, "centre_eV": -2.49, "lower_mark_eV": -4.4, "upper_mark_eV": -1.1}}, "shares_within_0.3_eV_of_the_valence_band_top_percent": {"Cl 3p": 39, "In 5s": 38, "Tl 6s": 9, "In 5p": 8, "Tl 6p": 5, "the rest": 1}, "shares_within_0.3_eV_of_the_conduction_band_bottom_percent": {"Tl 6p": 62, "In 5p": 17, "Cl 3p": 4, "In 5s": 2, "Tl 6s": 2, "the rest": 12}, "shares_of_the_highest_filled_state_percent": {"Cl 3p": 41, "In 5s": 33, "Tl 6s": 11, "In 5p": 8, "Tl 6p": 5, "the rest": 1}, "shares_of_the_lowest_empty_state_percent": {"Tl 6p": 63, "In 5p": 17, "In 5s": 3, "Cl 3p": 2, "Tl 6s": 1, "the rest": 14}}, "ground_state": {"method": "r²SCAN+rVV10", "program": "our DFT code", "energy_above_hull_meV_per_atom": 43, "magnetic_order": "none"}, "notes_on_the_results": {"notes": ["Part of Tl 6p lies far down, among the s bands, which pull its lower mark down to −14.8 eV, and can pull its centre too, which comes out at −4.84 eV, so neither is given as a value.", "Part of In 5p lies far down, among the s bands, which pull its lower mark down to −14.8 eV, and can pull its centre too, which comes out at −4.48 eV, so neither is given as a value.", "The remaining notes are on the crystal's structure and ground state.", "The crystal's relaxation moved far from the starting structure."]}, "run_times": {"this_property": ["Our DFT code, r²SCAN+rVV10 single point with density of states (10 atoms, 5×5×5 k-mesh, 11×11×11 k-mesh for the density of states): 26 s on 16 vCPUs (AMD EPYC)."]}}